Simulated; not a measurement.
{"molecule": "WO2H2", "what": "The cross section and rate for the ionisation of dihydridodioxotungsten by electrons, with its polarisability, in the gas", "formula": "H2O2W", "about": "Each species is calculated as one molecule in vacuum, in its lowest form found. Molecules are chosen to fill series, and some have never been made.", "series": ["The ions of MO2H2, in the gas", "The ions of WO2X2, in the gas", "The ions of WOₙH2, in the gas", "The ions of WO2Hₙ, in the gas"], "method": {"structure": "The lowest form found of the neutral, a singlet, from starts that the learned potential OrbMol-v2 proposed. It was relaxed in ωB97X-D3(BJ), in PySCF.", "cross_section": "The binary-encounter-Bethe (BEB) model of Kim and Rudd (Phys. Rev. A 50, 3954), a formula with no fitted constant, on the binding and kinetic energies of Hartree–Fock orbitals from PySCF 2.15.1. Those are in def2-TZVP. The level with the largest share (99%) of the orbital that ωB97X-D3(BJ)'s ion lacks is moved to ωB97M-V's vertical ionisation energy, as is any that lies above that, and the others keep Hartree–Fock's energies, which are often too deep. The rates depend strongly on those levels, so they're rougher than the peak. It's the total over all the ions that a collision gives, but leaves out excitation followed by autoionisation. Orbitals of like energies are listed together. Atoms beyond Ne have that basis uncontracted, and SBKJC core potentials, after Huo and Kim (Chem. Phys. Lett. 319, 576). Ionisation from those cores is left out.", "on_G₀W₀'s_levels": "The same sum, on ωB97X-D3(BJ)'s orbitals in that basis, with their binding energies from PySCF's G₀W₀ (density-fitted, by analytic continuation), and with no level moved. Each estimates a band of the photoelectron spectrum, without spin–orbit coupling, though beyond about 20 eV a real band often breaks up into satellites. Levels that DFT puts deeper than 40 eV only keep DFT's energies, and are marked so. A level's make-up is Löwdin's, in the free atoms' orbitals.", "dipole_and_polarisability": "ωB97M-V without its VV10 term, in PySCF, with all electrons in x2c-TZVPPall and diffuse functions. The polarisability is the electronic part alone, from the dipole in small static fields."}, "checks_against_measurements": ["On 1 measured peak cross section of a transition metal's compound, BEB on Hartree–Fock's levels is off by 0.30 Å² (2.0%), but that is too few to judge. BEB on G₀W₀'s levels is off by 9.7%.", "The rates, and the cross sections away from the peak, aren't checked.", "On 23 measured first photoelectron bands of transition metals' compounds (mostly closed shells), G₀W₀ is off by a mean of 0.25 eV (2.6%) and at most 0.7 eV, which passes the limit of 5% that was set beforehand. Their deeper levels aren't checked.", "On 16 measured polarisabilities (of hydrides, halides, three metallocenes and OsO4), ωB97M-V is off by a mean of 0.31 Å³ (3.6%), which passes the limit of 6% that was set beforehand, as do its trends. It had no case like this one, so this counts as unchecked."], "doubts": ["Some of these results are doubtful; see the notes after them."], "vertical_ionisation_energy_eV": {"ωB97M-V": 11.86, "PBE0-D3(BJ)": 11.68, "r²SCAN-D4": 11.63, "B2GP-PLYP-D3(BJ)": 12.24, "CCSD(T)": 11.95}, "Hartree–Fock_orbitals_[binding_eV,kinetic_eV,electrons]": [[13.2, 35.9, 2], [13.5, 62.5, 2, "moved to the ionisation energy"], [14.9, 56.7, 2], [15.0, 24.9, 2], [15.3, 40.5, 2], [15.3, 51.5, 2], [16.5, 63.2, 2], [17.1, 54.6, 2], [34.5, 82.0, 4], [57.6, 49.8, 6], [97.7, 36.8, 2], [560.7, 794.6, 4]], "BEB_cross_section_Å²": {"12 eV": 0.00776, "15 eV": 0.3, "20 eV": 1.86, "30 eV": 4.28, "50 eV": 6.4, "70 eV": 7.07, "100 eV": 7.19, "200 eV": 6.11, "500 eV": 3.79, "1000 eV": 2.35}, "its_peak": {"eV": 90, "Å²": 7.22}, "BEB_rate_coefficient_for_Maxwellian_electrons_m³_per_s": {"kT = 2 eV": {"value": 5.4e-17, "with_the_methods'_highest_and_lowest_ionisation_energies": [5e-17, 5.8e-17]}, "kT = 3 eV": {"value": 6.9e-16, "with_the_methods'_highest_and_lowest_ionisation_energies": [6.5e-16, 7.1e-16]}, "kT = 5 eV": {"value": 6.2e-15, "with_the_methods'_highest_and_lowest_ionisation_energies": [6.1e-15, 6.4e-15]}, "kT = 10 eV": {"value": 4.1e-14, "with_the_methods'_highest_and_lowest_ionisation_energies": [4e-14, 4.1e-14]}}, "on_G₀W₀'s_levels": {"G₀W₀_levels_[binding_eV,kinetic_eV,electrons,make-up]": [[12.0, 65.5, 2, "98% O 2p"], [12.2, 35.9, 2, "49% H 1s, 43% O 2p"], [13.5, 60.8, 2, "76% O 2p"], [13.8, 24.6, 2, "50% H 1s, 21% W 5d"], [14.0, 43.7, 2, "43% W 5d, 39% O 2p"], [14.1, 53.2, 2, "66% O 2p, 33% W 5d"], [14.5, 63.3, 2, "66% O 2p, 23% W 5d"], [15.0, 52.8, 2, "61% O 2p, 33% W 5d"], [28.9, 83.5, 4, "82% O 2s"], [51.5, 49.7, 6, "96% W 5p", "DFT's"], [87.1, 37.2, 2, "96% W 5s", "DFT's"], [524.2, 793.9, 4, "100% O 1s", "DFT's"]], "BEB_cross_section_Å²": {"15 eV": 0.634, "20 eV": 2.6, "30 eV": 5.23, "50 eV": 7.49, "70 eV": 8.18, "100 eV": 8.23, "200 eV": 6.9, "500 eV": 4.24, "1000 eV": 2.62}, "its_peak": {"eV": 86, "Å²": 8.29}, "BEB_rate_coefficient_for_Maxwellian_electrons_m³_per_s": {"kT = 2 eV": 8.7e-17, "kT = 3 eV": 1e-15, "kT = 5 eV": 8.5e-15, "kT = 10 eV": 5.1e-14}, "agreement": "Its first level, at 12.04 eV, is 1% above ωB97M-V's vertical ionisation energy without its spin–orbit shift. Its peak is 15% above that on Hartree–Fock's levels, and its rate at kT = 3 eV is 49% above theirs."}, "in_ωB97M-V": {"dipole_moment_D": 2.77, "mean_polarisability_Å³": 6.71}, "atoms_in_ωB97X-D3(BJ)_Å": "W 0.000 0.000 0.000; O 1.229 -0.923 -0.697; O 0.525 1.597 0.148; H -0.254 -0.607 1.602; H -1.334 -0.002 -1.104", "notes_on_the_results": {"doubts": ["In the reference determinant of B2GP-PLYP-D3(BJ), WO2H2⁺ at the neutral's structure is a mixture of spins (⟨S²⟩ is 0.93, against 0.75 for a pure doublet), which makes B2GP-PLYP-D3(BJ) less sure."]}, "run_times": ["ωB97X-D3(BJ) relaxations of a neutral species, with its vibrations, and its single points in four functionals and with spin–orbit coupling, and its ions at that structure, its Hartree–Fock orbitals and its dipole in small fields, in PySCF (5 atoms): 306 s on 4 vCPUs (AMD EPYC).", "ωB97X-D3(BJ) single points of a neutral and its cation, with the neutral's Hartree–Fock orbitals and G0W0 levels, in PySCF (5 atoms): 21 s on 4 vCPUs (Intel Xeon)."]}